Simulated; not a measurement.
{"title": "On NiF₂(110), one Ni atom takes 1 TMEDA", "sort": "ligand addition", "process": "A model of a step in thermal atomic layer etching. Materials and reagents are varied systematically, so this pair needn't be a known or workable etch.", "surface": "NiF₂(110). The reacting atom is one of the top Ni atoms, chosen for its low coordination. It starts with 5 F as neighbours, of which no F is terminal.", "notation": "Each energy is that of its equation's right side less the left, so it's negative where energy is released. What isn't in square brackets is a gas. TMEDA is tetramethylethylenediamine.", "series": [{"series": "On fluorides and fluorinated surfaces, a metal atom takes 1 TMEDA", "what_changes": "the surface", "here": "NiF₂(110)"}, {"series": "On the (110) face of a rutile difluoride, a metal atom takes 1 TMEDA", "what_changes": "the compound", "here": "NiF₂"}, {"series": "On NiF₂(110), one Ni atom takes 1 of a neutral base", "what_changes": "the ligand", "here": "TMEDA"}], "method": {"slab": "The slab was cut from the crystal, at r²SCAN+rVV10's lattice, as a stoichiometric and nonpolar one whose ending the learned potential PET-MAD chose. Both its sides were relaxed in r²SCAN+rVV10 before its lowest atoms were held. Its ions start in high spin, in an antiferromagnetic order. The searches for lower electronic states keep that order, and no Hubbard U is used. For this record DFT relaxed all but the 30 held atoms of the slab's 108 (Ni₃₆F₇₂), in a periodic cell of 11.26 by 11.26 Å at 109° (1.20 nm²) that is 30 Å high.", "dft": "Plane-wave PAW DFT in our DFT code, with a cutoff of 570 eV (around which the plane waves fade out), the Γ point alone, Gaussian smearing of 0.02 eV and a dipole correction. Each gas is one molecule in a box, at the same cutoff. Structures were converged on r²SCAN+rVV10's own forces, to 0.03 eV/Å unless a doubt says otherwise, by our optimiser, in which a learned potential only chooses the next point. Each energy is then a single point with a search for lower electronic states, magnetic ones included. The values in HSE06-D3(BJ), rev-vdW-DF2, RPBE and ωB97M-V are such single points on r²SCAN+rVV10's structures, and not those methods' own minima or saddles. RPBE has no dispersion term, so can put a state that dispersion binds, as it does a large adsorbed molecule, far too high.", "search": "Each changed surface was searched with the potential PET-MAD-S 1.6, learned from r²SCAN without spin, with D3(BJ) added, in 144 to 528 relaxations from random starts, short hot dynamics, ligands placed anew and hops of anions. That potential was shown Mg in place of Ni, and Zn for the reacting atom. The lowest forms were then annealed and ranked again by a second learned potential, for further starts. Only forms in which every ligand is whole and bonded to the reacting atom, and no other metal atom has moved by over 1.6 Å, were counted. Those counts include a deeper search, from new starts and with more moves of anions, for the surface without its Ni atom and 2 F. The vacancy was also searched without the limit on moves. More starts were then made from these states' forms and their relatives' (with other ligands, or more or fewer, on this slab or a like one), and most were first relaxed and ranked with a second learned potential. Such a start led DFT to the given form of [the surface without its Ni atom and 2 F]. This record's counts and times leave out that ranking, and the starts that weren't kept. Molecules' shapes and spins were searched with the learned potential OrbMol-v2. DFT relaxed the lowest one or few of each, and its own lowest is given. A lower form may exist.", "crystal": "The bulk crystal is NiF₂ in the space group P4_2/mnm, relaxed in r²SCAN+rVV10, with a 5×5×7 mesh of k-points. It starts as an antiferromagnet, and its largest moment in μB ends at 1.8 in HSE06-D3(BJ), 1.6 in RPBE, 1.6 in rev-vdW-DF2, 1.7 in r²SCAN+rVV10 and 1.8 in ωB97M-V."}, "known_errors": ["This sort of step hasn't been checked against measurements on surfaces.", "A search with twice the effort and another seed led DFT to a form of one of the changed surfaces over 0.1 eV lower in 11 of 46 repeated cases (by up to 1.33 eV). Those repeats were made without any deeper search. On halides, slabs with 1.5 to 2.1 times the atoms changed 12 cases' energies by 0.076 eV on average (2.1% of their mean size), and by at most 0.22. VASP, on the same structures and where it found the same total moments, changed 26 cases' energies by 0.035 eV on average (1.3% of their mean size), and by at most 0.18. A finer k-mesh changed 24 cases' energies by 0.007 eV on average (0.2% of their mean size), and by at most 0.08.", "With two or more ligands on the atom, one search alone can miss a far lower form. ", "Molecules and crystals passed our check of the changes between like cases, against measured or tabulated enthalpies, which include the vibrations that these energies lack. r²SCAN+rVV10's mean errors, with their shares of the enthalpies' mean size, were 0.17 eV (5%) for 19 sublimations of halides, 0.10 eV (9%) for 13 gaseous dimers and adducts, 0.31 eV (33%) for 9 gas reactions that each exchange two to four F for Cl (half of it from InF₃ alone) and 0.33 eV (35%) for 4 reactions that form gaseous acetylacetonates. In the first two groups its values mostly lie above the enthalpies. On r²SCAN+rVV10's structures the four shares were 4, 8, 50 and 52% in HSE06-D3(BJ); 11, 10, 39 and 46% in rev-vdW-DF2; 43, 42, 41 and 53% in RPBE; 4, 5, 35 and 24% in ωB97M-V.", "Energies are electronic ones, extrapolated to no smearing, with no zero-point, thermal or entropy terms and no spin–orbit coupling. They hold for this slab and coverage, and the slab's size wasn't varied for this case.", "These are differences between minima. No barrier was calculated, nor any decomposition of the ligands, and each gas is the one written molecule, though some would condense or form larger ones."], "values": [{"quantity": "energy to take up the last ligand", "definition": "[the starting surface] + TMEDA → [the surface with 1 TMEDA on its Ni atom]", "eV": {"r²SCAN+rVV10": -3.19, "HSE06-D3(BJ)": -2.68, "rev-vdW-DF2": -2.82, "RPBE": -0.6, "ωB97M-V": -3.08}, "agreement": "The 4 methods with dispersion agree on the sign, and span 0.51 eV, or 16% of r²SCAN+rVV10's value. RPBE, without dispersion, has the same sign as r²SCAN+rVV10."}, {"quantity": "energy for the atom to leave with its ligands", "definition": "[the surface with 1 TMEDA on its Ni atom] → [the surface without its Ni atom and 2 F] + NiF₂(TMEDA)", "eV": {"r²SCAN+rVV10": 6.31, "HSE06-D3(BJ)": 5.57, "rev-vdW-DF2": 4.95, "RPBE": 2.0, "ωB97M-V": 6.26}, "agreement": "The 4 methods with dispersion agree on the sign, and span 1.36 eV, or 22% of r²SCAN+rVV10's value. RPBE, without dispersion, has the same sign as r²SCAN+rVV10."}, {"quantity": "energy for the atom to leave as its plain halide", "definition": "[the starting surface] → [the surface without its Ni atom and 2 F] + NiF₂", "eV": {"r²SCAN+rVV10": 5.49, "HSE06-D3(BJ)": 5.05, "rev-vdW-DF2": 3.97, "RPBE": 2.62, "ωB97M-V": 5.47}, "agreement": "The 4 methods with dispersion agree on the sign, and span 1.52 eV, or 28% of r²SCAN+rVV10's value. RPBE, without dispersion, has the same sign as r²SCAN+rVV10."}, {"quantity": "energy of the whole removal from this site", "definition": "[the starting surface] + TMEDA → [the surface without its Ni atom and 2 F] + NiF₂(TMEDA)", "eV": {"r²SCAN+rVV10": 3.12, "HSE06-D3(BJ)": 2.89, "rev-vdW-DF2": 2.12, "RPBE": 1.4, "ωB97M-V": 3.18}, "agreement": "The 4 methods with dispersion agree on the sign, and span 1.06 eV, or 34% of r²SCAN+rVV10's value. RPBE, without dispersion, has the same sign as r²SCAN+rVV10."}, {"quantity": "energy of the vacancy's healing", "definition": "[the surface without its Ni atom and 2 F] → [the surface without its Ni atom and 2 F, with its other metal atoms free to change sites]", "eV": {"HSE06-D3(BJ)": -0.96, "rev-vdW-DF2": -0.67, "RPBE": -0.61, "ωB97M-V": -1.03}}, {"quantity": "energy of the whole removal from the bulk crystal", "definition": "[one Ni atom's share of the bulk crystal] + TMEDA → NiF₂(TMEDA)", "eV": {"r²SCAN+rVV10": 1.16, "HSE06-D3(BJ)": 1.08, "rev-vdW-DF2": 0.6, "RPBE": 0.31, "ωB97M-V": 1.19}, "agreement": "The 4 methods with dispersion agree on the sign, and span 0.59 eV, or 51% of r²SCAN+rVV10's value. RPBE, without dispersion, has the same sign as r²SCAN+rVV10."}], "notes": ["For NiF₂(TMEDA), a form whose total moment is 2 μB smaller lies only 0.18 eV higher in r²SCAN+rVV10. The other methods didn't calculate it.", "The energies of leaving and removal are to the vacancy at the atom's own site. Adding the energy of healing gives them once its neighbours have moved.", "HSE06-D3(BJ)'s values are less sure, since the program warned of the surface without its Ni atom and 2 F (dispersion reference change)."], "states": {"about": "All of these are r²SCAN+rVV10's, unless a key names another method. An atom's number is its place in the cell, and a bonded neighbour is any atom within about 1.3 times the sum of the covalent radii. Atoms' moments are Hirshfeld's. A slab's gap and edges are those of the whole thin slab at its k-points, surface states and underside included, so they aren't the material's own. Where a molecule has no bound empty level, its LUMO is a state of its box. The dipole is the whole cell's, and is positive where its positive end is on top. Numbers differ from state to state. Positions are those of the reacting atom, its ligands and their bonded neighbours, or of the atoms around a vacancy, with the vacuum along +z.", "each": [{"state": "the starting surface", "formula": "Ni₃₆F₇₂", "bonded_neighbours_Å": {"Ni36": "F79 1.94, F92 1.97, F89 1.97, F96 1.97, F82 1.97"}, "bonds_that_tie_it_to_the_surface_Å": {"Ni36": [1.94, 1.97, 1.97, 1.97, 1.97]}, "bader_charges_e": {"Ni36": 1.47}, "moments_muB": {"cell": 0.0, "Ni36": 1.75, "sizes on the other Ni": "1.72 to 1.75"}, "gap_eV": {"r²SCAN+rVV10": 1.68, "HSE06-D3(BJ)": 4.32}, "band_edges_from_the_vacuum_eV": {"r²SCAN+rVV10": {"highest_filled": -7.09, "lowest_empty": -5.41}, "HSE06-D3(BJ)": {"highest_filled": -8.61, "lowest_empty": -4.3}}, "dipole_e_Å": 0.01, "positions_Å": "Ni36 -0.57 4.46 13.76; F79 -0.59 4.43 11.82; F82 -2.53 4.34 13.92; F89 1.39 4.58 13.86; F92 -1.09 6.36 13.86; F96 -0.04 2.57 13.92"}, {"state": "the surface with 1 TMEDA on its Ni atom", "formula": "Ni₃₆C₆H₁₆N₂F₇₂", "other_starts_relaxed_by_dft_lie_higher_by_eV": [0.0, 1.2], "bonded_neighbours_Å": {"Ni36": "F92 2.00, F89 2.01, F96 2.01, F82 2.02, F79 2.09, N114 2.14"}, "bonds_that_tie_it_to_the_surface_Å": {"Ni36": [2.0, 2.01, 2.01, 2.02, 2.09]}, "ligands'_bonds_to_metal_atoms_Å": ["TMEDA: N109–Ni30 2.14, N114–Ni36 2.14"], "rise_from_its_starting_place_Å": 0.27, "bader_charges_e": {"Ni36": 1.41, "N109": -1.03, "N114": -1.03, "sum over the ligands": 0.33}, "moments_muB": {"cell": 0.0, "Ni36": 1.71, "sizes on the other Ni": "1.71 to 1.75"}, "gap_eV": {"r²SCAN+rVV10": 1.56, "HSE06-D3(BJ)": 4.24}, "band_edges_from_the_vacuum_eV": {"r²SCAN+rVV10": {"highest_filled": -5.41, "lowest_empty": -3.85}, "HSE06-D3(BJ)": {"highest_filled": -6.98, "lowest_empty": -2.74}}, "dipole_e_Å": 1.13, "positions_Å": "Ni30 -3.09 6.23 14.03; Ni36 -0.55 4.44 14.03; F79 -0.58 4.46 11.94; F82 -2.56 4.30 13.97; F89 1.45 4.57 13.86; F92 -1.08 6.38 13.96; F96 -0.05 2.51 13.75; N109 -3.29 6.43 16.15; C110 -4.37 5.63 16.77; C111 -3.56 7.84 16.50; C112 -1.98 6.09 16.78; C113 -1.65 4.59 16.79; N114 -0.35 4.25 16.16; C115 0.74 5.04 16.77; C116 -0.08 2.84 16.51; H117 -4.36 5.79 17.85; H118 -4.28 4.58 16.53; H119 -5.33 5.97 16.37; H120 -2.76 8.48 16.16; H121 -3.67 7.93 17.59; H122 -4.51 8.16 16.05; H123 -1.23 6.67 16.26; H124 -2.01 6.45 17.82; H125 -1.62 4.24 17.83; H126 -2.41 4.01 16.27; H127 1.70 4.70 16.37; H128 0.73 4.88 17.86; H129 0.65 6.09 16.54; H130 0.86 2.51 16.06; H131 -0.88 2.19 16.16; H132 0.02 2.75 17.60"}, {"state": "TMEDA", "formula": "C₆H₁₆N₂", "bader_charges_e": {"N6": -1.03}}, {"state": "the surface without its Ni atom and 2 F", "formula": "Ni₃₅F₇₀", "other_starts_relaxed_by_dft_lie_higher_by_eV": [0.14, 0.14, 0.57], "bonded_neighbours_Å": {"F78": "Ni16 1.91, Ni18 1.91", "F91": "Ni27 1.89, Ni30 1.90", "F88": "Ni25 1.89, Ni35 1.90", "F81": "Ni21 1.89, Ni30 1.90", "F95": "Ni19 1.89, Ni35 1.90", "Ni27": "F91 1.89, F98 1.91, F92 1.96, F89 2.01, F90 2.06", "Ni25": "F88 1.89, F97 1.91, F86 1.96, F89 2.01, F87 2.06", "Ni21": "F81 1.89, F96 1.91, F83 1.96, F80 2.01, F82 2.06"}, "moments_muB": {"cell": -2.0, "sizes on the other Ni": "1.72 to 1.76"}, "gap_eV": {"r²SCAN+rVV10": 1.38, "HSE06-D3(BJ)": 4.0}, "dipole_e_Å": 0.45, "positions_Å": "Ni21 -3.81 2.78 13.78; Ni25 2.66 6.13 13.78; Ni27 -0.04 8.06 13.78; F78 -0.59 4.43 11.79; F81 -2.70 4.29 13.97; F88 1.55 4.61 13.94; F91 -1.11 6.51 13.94; F95 -0.04 2.39 13.97"}, {"state": "NiF₂(TMEDA)", "formula": "NiC₆H₁₆N₂F₂", "other_starts_relaxed_by_dft_lie_higher_by_eV": [0.18], "bonded_neighbours_Å": {"Ni1": "F3 1.84, F2 1.84, N4 2.06, N9 2.06"}, "bader_charges_e": {"Ni1": 1.25, "F2": -0.77, "F3": -0.77, "N4": -1.04, "N9": -1.04}, "moments_muB": {"molecule": 2.0, "Ni1": 1.69}, "homo_lumo_gap_eV": {"r²SCAN+rVV10": 2.44, "HSE06-D3(BJ)": 5.07}, "positions_Å": "Ni1 7.49 10.25 9.49; F2 6.26 9.56 8.32; F3 8.07 11.31 10.88; N4 9.00 10.59 8.13; C5 9.91 11.64 8.61; C6 8.45 10.96 6.82; C7 9.67 9.28 8.07; C8 9.78 8.67 9.45; N9 8.44 8.51 10.06; C10 7.74 7.33 9.52; C11 8.55 8.42 11.52; H12 10.28 11.40 9.60; H13 9.36 12.58 8.69; H14 10.75 11.77 7.91; H15 7.70 10.23 6.54; H16 9.25 11.01 6.06; H17 7.97 11.93 6.89; H18 9.07 8.64 7.42; H19 10.67 9.38 7.61; H20 10.30 7.70 9.40; H21 10.36 9.32 10.11; H22 6.75 7.29 9.95; H23 8.29 6.42 9.77; H24 7.63 7.42 8.45; H25 7.55 8.29 11.94; H26 8.96 9.35 11.90; H27 9.17 7.56 11.81"}, {"state": "NiF₂", "formula": "NiF₂", "bonded_neighbours_Å": {"Ni1": "F3 1.70, F2 1.70"}, "bader_charges_e": {"Ni1": 1.26, "F3": -0.63}, "moments_muB": {"molecule": 2.0, "Ni1": 1.64, "F2": 0.18, "F3": 0.18}}, {"state": "the surface without its Ni atom and 2 F, with its other metal atoms free to change sites", "formula": "Ni₃₅F₇₀", "other_starts_relaxed_by_dft_lie_higher_by_eV": [0.0], "bonded_neighbours_Å": {"Ni27": "F91 1.92, F78 1.94, F81 1.98, F99 1.99, F97 2.00", "F78": "Ni27 1.94, Ni16 2.00, Ni18 2.00", "F91": "Ni27 1.92, Ni30 1.92", "F81": "Ni30 1.97, Ni27 1.98, Ni21 2.00", "Ni35": "F74 1.94, F85 1.96, F99 1.96, F93 1.99, F97 1.99", "Ni19": "F95 1.92, F98 1.96, F80 2.02, F94 2.04, F64 2.05, F99 2.05", "Ni25": "F89 1.89, F88 1.92, F86 1.97, F87 2.02, F97 2.03", "F88": "Ni25 1.92, Ni23 1.96"}, "moments_muB": {"cell": -2.0, "sizes on the other Ni": "1.72 to 1.77"}, "gap_eV": {"r²SCAN+rVV10": 1.51, "HSE06-D3(BJ)": 4.19}, "dipole_e_Å": 0.5}]}, "run_times": ["r²SCAN+rVV10 relaxation in our DFT code, with the learned potential PET-MAD choosing the steps, 10 runs (105 to 132 atoms): 235 to 772 s each on 16 vCPUs (AMD EPYC, AMD EPYC 9755, Intel Xeon).", "r²SCAN+rVV10 single point in our DFT code, with a search for lower electronic states, 10 runs (105 to 132 atoms): 165 to 336 s each on 16 vCPUs (AMD EPYC, AMD EPYC 9755, Intel Xeon).", "search for low forms with the learned potential PET-MAD and D3(BJ), 6 runs (105 to 132 atoms): 1,552 to 3,221 s each on 16 vCPUs (AMD EPYC, Intel Xeon).", "rev-vdW-DF2 single point in our DFT code, with a search for lower electronic states, 4 runs (105 to 132 atoms): 83 to 186 s each on 16 vCPUs (AMD EPYC, AMD EPYC 9755, Intel Xeon).", "RPBE single point in our DFT code, with a search for lower electronic states, 4 runs (105 to 132 atoms): 66 to 189 s each on 16 vCPUs (AMD EPYC 9755, AMD EPYC 9R45, Intel Xeon).", "HSE06-D3(BJ) single point in our DFT code, with a search for lower electronic states, 2 runs (105 to 108 atoms): 355 to 1,352 s each on 16 vCPUs (AMD EPYC, Intel Xeon).", "ωB97M-V single point in our DFT code, with a search for lower electronic states, 2 runs (105 to 108 atoms): 1,122 to 6,798 s each on 16 vCPUs (AMD EPYC, Intel Xeon).", "anneals by molecular dynamics, and relaxations with a learned potential, and not DFT, 3 runs (105 to 132 atoms): 107 to 126 s each on one shared H100.", "HSE06-D3(BJ) single point in our DFT code, with a search for lower electronic states, 2 runs (105 to 132 atoms): 24 to 28 s each on one H100.", "ωB97M-V single point in our DFT code, with a search for lower electronic states, 2 runs (105 to 132 atoms): 47 to 51 s each on one H100.", "search for a molecule's low forms with the learned potential OrbMol-v2, 3 runs (3 to 27 atoms): 18 to 76 s each on 8 vCPUs (AMD EPYC).", "r²SCAN+rVV10 relaxation of a molecule in our DFT code, with the learned potential OrbMol-v2 choosing the steps, 4 runs (3 to 27 atoms): 31 to 136 s each on 16 vCPUs (AMD EPYC).", "r²SCAN+rVV10 single point of a molecule in our DFT code, with a search for lower electronic states, 2 runs (3 to 24 atoms): 62 to 92 s each on 8 vCPUs (AMD EPYC).", "rev-vdW-DF2 single point of a molecule in our DFT code, with a search for lower electronic states, 2 runs (3 to 24 atoms): 30 to 32 s each on 8 vCPUs (AMD EPYC).", "RPBE single point of a molecule in our DFT code, with a search for lower electronic states, 2 runs (3 to 24 atoms): 18 to 20 s each on 8 vCPUs (AMD EPYC).", "HSE06-D3(BJ) single point of a molecule in our DFT code, with a search for lower electronic states, 2 runs (3 to 24 atoms): 14 to 16 s each on one H200.", "ωB97M-V single point of a molecule in our DFT code, with a search for lower electronic states, 2 runs (3 to 24 atoms): 18 to 26 s each on one H200.", "r²SCAN+rVV10 single point of a molecule in our DFT code, with a search for lower electronic states, 2 runs (27 atoms): 172 to 308 s each on 16 vCPUs (Intel Xeon, Intel Xeon 6975P-C).", "rev-vdW-DF2 single point of a molecule in our DFT code, with a search for lower electronic states (27 atoms): 59 s on 16 vCPUs (Intel Xeon 6975P-C).", "RPBE single point of a molecule in our DFT code, with a search for lower electronic states (27 atoms): 44 s on 16 vCPUs (Intel Xeon).", "HSE06-D3(BJ) single point of a molecule in our DFT code, with a search for lower electronic states (27 atoms): 21 s on one H100.", "ωB97M-V single point of a molecule in our DFT code, with a search for lower electronic states (27 atoms): 37 s on one H100.", "r²SCAN+rVV10 single point of the bulk crystal in our DFT code, with a search for lower electronic states (6 atoms): 13 s on 16 vCPUs (Intel Xeon).", "rev-vdW-DF2 single point of the bulk crystal in our DFT code, with a search for lower electronic states (6 atoms): 5 s on 16 vCPUs (AMD EPYC).", "RPBE single point of the bulk crystal in our DFT code, with a search for lower electronic states (6 atoms): 11 s on 16 vCPUs (AMD EPYC).", "HSE06-D3(BJ) single point of the bulk crystal in our DFT code, with a search for lower electronic states (6 atoms): 12 s on one H100.", "ωB97M-V single point of the bulk crystal in our DFT code, with a search for lower electronic states (6 atoms): 13 s on one H100."]}